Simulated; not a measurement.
{"formula": "BaNd2PdO5", "space_group": "P4/mbm", "property": "dielectric response", "method": {"name": "r²SCAN perturbation theory, at 0 K", "program": "our DFT code", "known_error": "In our tests against measurements, in r²SCAN, electronic permittivities over 5, in transition metals' compounds, were typically 16% too high (12 crystals), and static ones from 20 to 40 were 16% off (20, mostly measured at room temperature); in oxides with 4f in the core, three electronic ones were within 7% and four static ones under 30 were 1 to 22% off."}, "notes": ["The indices and the reflectance, at normal incidence, hold well below the gap and above the vibrations, and the polarisability is by Clausius and Mossotti's relation. A single permittivity is a mean over directions, and the single index and the reflectance follow from the mean electronic permittivity. The principal indices are listed lowest first, and the birefringence is their spread.", "Tensors have x along a and y in the plane of a and b, and a Born tensor is that of the atom at its site's listed position, with a row for each direction of the field. An element's sites are numbered in the structure's order.", "The listed frequencies are harmonic, at Γ and transverse, with each degenerate set given once. Stability away from Γ wasn't calculated.", "The remaining notes are on the crystal's structure and ground state.", "Nd is calculated as trivalent, with its 4f electrons held in the core, so their moment and levels are left out. Its PAW file is pslibrary's, regenerated with an added f projector that was set by agreement with VASP.", "The gap in r²SCAN is usually too narrow, but the 4f levels that are left out, above all Pr's and Tb's, can really lie inside a wide gap, and make the real one narrower still."], "values": {"static_permittivity": 23.7, "electronic_permittivity": 5.2, "ionic_permittivity": 18.5, "refractive_index": 2.28, "principal_refractive_indices": [2.246, 2.246, 2.35], "birefringence": 0.104, "reflectance_below_the_gap": 0.152, "electronic_polarisability_Å3_per_formula_unit": 18.9, "static_permittivity_tensor": [[23.1, 0, 0], [0, 23.1, 0], [0, 0, 24.9]], "electronic_permittivity_tensor": [[5.04, 0, 0], [0, 5.04, 0], [0, 0, 5.52]], "born_charges_e": [{"site": "Ba", "mean": 2.84, "tensor": [[2.89, -0.08, 0], [0.08, 2.89, 0], [0, 0, 2.74]]}, {"site": "Nd", "mean": 4.27, "tensor": [[4.31, 0.54, 0], [0.54, 4.31, 0], [0, 0, 4.19]]}, {"site": "Pd", "mean": 1.1, "tensor": [[0.39, -1.08, 0], [-1.08, 0.39, 0], [0, 0, 2.54]]}, {"site": "O1", "mean": -2.72, "tensor": [[-3.01, 0.34, 0], [-0.34, -3.01, 0], [0, 0, -2.15]]}, {"site": "O2", "mean": -2.44, "tensor": [[-2.22, -0.35, 0.47], [-0.35, -2.22, 0.47], [0.64, 0.64, -2.87]]}], "infrared_active_frequencies_cm-1": [84, 84, 89, 126, 156, 189, 200, 233, 260, 326, 334, 352, 421, 582, 640], "permittivity_that_each_adds": [4.08, 0.16, 1.33, 3.87, 1.16, 1.03, 0.35, 3.25, 1.04, 0.26, 0.63, 0.46, 0.02, 0.54, 0.3], "other_optical_frequencies_cm-1": [81, 86, 115, 120, 127, 161, 169, 169, 174, 219, 233, 236, 236, 284, 341, 346, 371, 380, 574, 603, 676, 689], "highest_polar_longitudinal_frequency_cm-1": 685}, "structure": {"cell": {"a": 6.763, "c": 5.92}, "sites": [["Ba", "2a", 0, 0, 0], ["Nd", "4h", 0.1725, 0.6725, 0.5], ["Pd", "2d", 0, 0.5, 0], ["O", "2b", 0, 0, 0.5], ["O", "8k", 0.3594, 0.8594, 0.25]], "relaxed_in": "r²SCAN", "starting_structure": "a measured one from the Crystallography Open Database"}, "ground_state": {"method": "r²SCAN", "program": "our DFT code", "energy_above_hull_meV_per_atom": 0, "magnetic_order_without_4f_moments": "none"}, "notes_on_the_results": {"notes": ["Of the 18.5 that the ions add to the mean permittivity, 4.08 comes from the vibration at 84 cm⁻¹ (kinetic energy 72% Ba, 12% O and 12% Pd), 3.87 from that at 126 cm⁻¹ (68% Pd, 17% Nd and 12% O) and 3.25 from that at 233 cm⁻¹ (77% O and 18% Pd). The polar vibrations' mean frequency, weighted by what each adds and taken over inverse squares, is 125 cm⁻¹.", "The lowest optical vibration's kinetic energy is 99% Ba, and the highest one's 99% O.", "The structure's symmetry forbids piezoelectricity."]}, "run_times": {"this_property": ["Our DFT code, r²SCAN DFPT Γ-point phonons, permittivity and Born charges with their ground state (18 atoms, 48 k-points, 96-point k-mesh for the field's response in a reduced basis): 5.0 min on 16 vCPUs (AMD EPYC)."]}}